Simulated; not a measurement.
{"material": "HfO2 with Co on 9.38% of the cation sites and compensating vacancies on 4.69% of the O sites, stress-free", "series": ["HfO2 with 3 X on cation sites and 3 anion vacancies, in a cell of 32 formula units, stress-free: the element X changes", "HfO2 with n Co on cation sites and n anion vacancies, in a cell of 32 formula units, stress-free: the number n changes", "Fluorite oxides with 3 Co on cation sites and 3 anion vacancies, in a cell of 32 formula units, stress-free: the host changes"], "method": "Plane-wave PAW DFT in our DFT code, with static nuclei, in a neutral periodic cell of 32 formula units, Hf29Co3O61. Structures were searched with the learned potential PET-MAD, which also proposed the steps, and relaxed on r²SCAN+rVV10's forces at the k-point (¼, ¼, ¼). Values in r²SCAN, PBEsol and LDA are each relaxed again in that functional, on its own lattice, and HSE06's are single points on the r²SCAN+rVV10 structures. Energies, gaps and charges are taken on four k-points that include Γ, after a search for lower electronic states, which also tries spin in the main method, and in the others if the gap is narrow. A gap is between the last filled and the first empty level there, a defect's included. The smooth cutoff is centred at 570 eV, or 510 eV in HSE06. The cell's edges are free and its angles held, but for the monoclinic phase's own. The polar phase's long axis is a, its polar and spacer layers alternate along b, and its polar axis is c. Space groups are those of the pure oxides. Each phase was tested for a plateau by relaxing its atoms further, towards 0.001 eV/Å, and then its cell if they moved, and any fall of over 0.5 meV per formula unit was kept. The cations are in one fixed quasi-random arrangement. The moments of Co start high and parallel, and there is no Hubbard U. The search for lower states seldom changes that order, though opposed moments can lie lower, and by unlike amounts in different structures. Coordinations are Hoppe's effective ones, with their weighted bond lengths. PET-MAD tried each compensating vacancy or guest anion on each site in turn, separately in each stress-free phase. With several such vacancies that reaches only a few of their arrangements, so a phase's lowest one may lie several to tens of meV per formula unit under the one that is given. The search for the tetragonal phase leans against forms in which Hf and Zr lose their eighth bond, and of two searches for a sevenfold phase, one that keeps it whole is preferred to one that half collapses. Two cells' levels are lined up by the mean electrostatic potential at their O atoms. There is no vibrational, surface or interface energy.", "known_errors": ["The checks against measurements give mean differences, for r²SCAN+rVV10 unless another method is named. Our marks were set beforehand. A value's is in brackets, and changes between compositions or stresses have to be within 50% of their size, with 80% going the right way.", "The polar phase's lattice constants, against measured ones of HfO2 with Ce, Y or Zr and of ZrO2: 0.6% off on 16 values (mark 1%). This met our marks.", "The HSE06 gap, against a film of Hf0.5Zr0.5O2: 6% too high on 1 value (mark 10%). This met our marks.", "The tetragonal phase's energy over the monoclinic's at 0 K, against the heats of that change in hot HfO2 and ZrO2: 28% too high on 2 values (mark 30%); the change is 98% off. This missed our marks.", "Whether the dopants with which one lab found a high remanent polarisation (Y, La, Sr, Ba, Nd, Sm and Er) favour polar over monoclinic HfO2, at 6.25%, more than those with a low one (Al, Ga, In, Mg, Co and Ni): 42 of 42 pairs go the right way. This met our marks. The order within either group wasn't tested.", "Which way HfO2's phases move with more Y, Sr, Ba, Mg or Ce, against experiment: 5 of 6 go the right way. This met our marks. The wrong one is Mg's.", "Other dopants weren't checked, nor the effects of vacancies or strain.", "VASP's r²SCAN+rVV10 differs by 6% on 23 energies (of 36 meV per formula unit on average).", "In undoped crystals, on 33 energies (of 47 meV per formula unit on average), the differences from the RPA are 6% for r²SCAN+rVV10, 33% for r²SCAN, 13% for PBEsol, 35% for LDA and 50% for HSE06.", "A doped cell's stress-free phases are searched twice, the second time harder. So a lower form may remain.", "Another quasi-random arrangement of the dopants changed 84 energies between phases by 24% on average, and 28 meV per formula unit at most."], "doubts": ["Some of these results are doubtful; see the notes after them."], "energy_over_the_polar_phase_meV_per_formula_unit": {"monoclinic (P2₁/c)": {"r²SCAN+rVV10": -36.5, "r²SCAN": -53.4, "PBEsol": -53.1, "LDA": -41.7, "HSE06": -62.0, "methods_agree_on_the_sign": "yes"}, "antipolar orthorhombic (Pbca)": {"r²SCAN+rVV10": -13.6, "r²SCAN": -11.8, "PBEsol": -16.7, "LDA": -25.0, "HSE06": -9.4, "methods_agree_on_the_sign": "yes"}, "tetragonal (P4₂/nmc)": {"r²SCAN+rVV10": -25.1, "r²SCAN": -22.9, "PBEsol": -30.2, "LDA": -37.5, "HSE06": -25.8, "methods_agree_on_the_sign": "yes"}, "non-polar orthorhombic (Pbcn)": {"r²SCAN+rVV10": 124.9, "r²SCAN": 80.3, "PBEsol": 106.2, "HSE06": 61.5, "methods_agree_on_the_sign": "yes among these, but there is no value in LDA"}}, "lowest_of_these": {"r²SCAN+rVV10": "monoclinic", "r²SCAN": "monoclinic", "PBEsol": "monoclinic", "LDA": "monoclinic", "HSE06": "monoclinic"}, "r²SCAN+rVV10_over_the_polar_phase_in_two_other_quasi_random_arrangements_searched_once_meV_per_formula_unit": [{"monoclinic": -22.6, "antipolar": -12.1, "tetragonal": -20.1, "Pbcn": 76.7}, {"monoclinic": -47.0, "antipolar": -7.8, "tetragonal": -31.3, "Pbcn": 109.0}], "changes": {"from": "HfO2, stress-free", "the monoclinic (P2₁/c) phase's energy over the polar phase's, in meV per formula unit": {"r²SCAN+rVV10": 7.7, "r²SCAN": 8.3, "PBEsol": 7.7, "LDA": 7.9, "HSE06": 7.3, "methods_agree_on_the_sign": "yes"}, "the antipolar orthorhombic (Pbca) phase's energy over the polar phase's, in meV per formula unit": {"r²SCAN+rVV10": 6.2, "r²SCAN": 4.2, "PBEsol": 0.0, "LDA": -6.4, "HSE06": 4.0, "methods_agree_on_the_sign": "no"}, "the tetragonal (P4₂/nmc) phase's energy over the polar phase's, in meV per formula unit": {"r²SCAN+rVV10": -106.4, "r²SCAN": -105.6, "PBEsol": -105.5, "LDA": -105.8, "HSE06": -103.0, "methods_agree_on_the_sign": "yes"}, "the non-polar orthorhombic (Pbcn) phase's energy over the polar phase's, in meV per formula unit": {"r²SCAN+rVV10": 59.0, "r²SCAN": 59.9, "PBEsol": 43.6, "HSE06": 65.6, "methods_agree_on_the_sign": "yes among these, but there is no value in LDA"}, "the polar phase's gap, in eV": {"r²SCAN+rVV10": -3.63, "r²SCAN": -3.58, "PBEsol": -4.27, "LDA": -4.36, "HSE06": -2.38, "methods_agree_on_the_sign": "yes"}, "the polar phase's last filled and first empty levels, in eV": {"HSE06": [1.17, -1.21]}}, "phases": {"polar orthorhombic (Pca2₁)": {"search": "PET-MAD relaxed 355 starts, of which 229 kept this phase, and r²SCAN+rVV10 refined 15.", "r²SCAN+rVV10": {"a_b_c_A": [5.189, 5.018, 5.046], "volume_per_cation_site_A3": 32.84, "by_element": {"Co": {"coordination": 5.2, "bond_A": 2.098, "bader_charge_e": 1.37}, "Hf": {"coordination": 6.5, "bond_A": 2.119, "bader_charge_e": 2.72}, "O": {"coordination": 3.4, "bond_A": 2.118, "bader_charge_e": -1.36}}, "mean_anion_shifts_from_fluorite_A": {"tetragonal_along_a": 0.304, "polar_along_c": 0.236, "antipolar_along_c": 0.243}, "moment_muB": 9.0, "rms_shift_from_the_pure_phase_A": 0.18}, "r²SCAN": {"a_b_c_A": [5.206, 5.031, 5.061]}, "PBEsol": {"a_b_c_A": [5.189, 5.015, 5.042]}, "LDA": {"a_b_c_A": [5.141, 4.97, 4.994]}, "gap_eV": {"r²SCAN+rVV10": 1.35, "r²SCAN": 1.4, "PBEsol": 0.11, "LDA": 0.01, "HSE06": 3.76}, "lowest_sites_found": [{"what": "anion vacancy", "bonded_sites": ["Co", "Hf", "Hf"], "nearest_dopant_A": 2.2, "nearest_vacancy_A": 2.8}, {"what": "anion vacancy", "bonded_sites": ["Co", "Hf", "Hf"], "nearest_dopant_A": 2.0, "nearest_vacancy_A": 3.0}, {"what": "anion vacancy", "bonded_sites": ["Co", "Co", "Hf", "Hf"], "nearest_dopant_A": 2.1, "nearest_vacancy_A": 2.8}]}, "monoclinic (P2₁/c)": {"search": "PET-MAD relaxed 211 starts, of which 210 kept this phase, and r²SCAN+rVV10 refined 18.", "r²SCAN+rVV10": {"a_b_c_A": [5.274, 5.107, 5.121], "angles_deg": [90.0, 90.0, 99.3], "volume_per_cation_site_A3": 34.03, "by_element": {"Co": {"coordination": 5.6, "bond_A": 2.114, "bader_charge_e": 1.37}, "Hf": {"coordination": 6.5, "bond_A": 2.115, "bader_charge_e": 2.71}, "O": {"coordination": 3.4, "bond_A": 2.116, "bader_charge_e": -1.36}}, "moment_muB": 9.0}, "r²SCAN": {"a_b_c_A": [5.291, 5.123, 5.133], "angles_deg": [90.0, 90.0, 99.4]}, "PBEsol": {"a_b_c_A": [5.273, 5.105, 5.124], "angles_deg": [90.0, 90.0, 99.6]}, "LDA": {"a_b_c_A": [5.226, 5.057, 5.082], "angles_deg": [90.0, 90.0, 99.7]}, "gap_eV": {"r²SCAN+rVV10": 2.02, "r²SCAN": 2.07, "PBEsol": 0.72, "LDA": 0.31, "HSE06": 4.21}, "last_filled_and_first_empty_levels'_shifts_from_the_polar_phase_eV": {"HSE06": [-0.22, 0.24]}, "lowest_sites_found": [{"what": "anion vacancy", "bonded_sites": ["Co", "Hf", "Hf"], "nearest_dopant_A": 2.0, "nearest_vacancy_A": 6.1}, {"what": "anion vacancy", "bonded_sites": ["Co", "Hf", "Hf"], "nearest_dopant_A": 2.0, "nearest_vacancy_A": 3.9}, {"what": "anion vacancy", "bonded_sites": ["Co", "Hf", "Hf"], "nearest_dopant_A": 2.1, "nearest_vacancy_A": 3.9}]}, "antipolar orthorhombic (Pbca)": {"search": "PET-MAD relaxed 211 starts, of which 205 kept this phase, and r²SCAN+rVV10 refined 15.", "r²SCAN+rVV10": {"a_b_c_A": [5.165, 5.005, 5.066], "volume_per_cation_site_A3": 32.74, "by_element": {"Co": {"coordination": 5.1, "bond_A": 2.078, "bader_charge_e": 1.36}, "Hf": {"coordination": 6.6, "bond_A": 2.124, "bader_charge_e": 2.72}, "O": {"coordination": 3.4, "bond_A": 2.122, "bader_charge_e": -1.36}}, "moment_muB": 9.0}, "r²SCAN": {"a_b_c_A": [5.178, 5.021, 5.081]}, "PBEsol": {"a_b_c_A": [5.17, 5.002, 5.064]}, "LDA": {"a_b_c_A": [5.124, 4.956, 5.019]}, "gap_eV": {"r²SCAN+rVV10": 1.43, "r²SCAN": 1.41, "PBEsol": 0.03, "LDA": 0.03, "HSE06": 4.08}, "last_filled_and_first_empty_levels'_shifts_from_the_polar_phase_eV": {"HSE06": [-0.21, 0.11]}, "lowest_sites_found": [{"what": "anion vacancy", "bonded_sites": ["Co", "Hf", "Hf"], "nearest_dopant_A": 2.1, "nearest_vacancy_A": 4.7}, {"what": "anion vacancy", "bonded_sites": ["Co", "Hf", "Hf"], "nearest_dopant_A": 2.0, "nearest_vacancy_A": 3.4}, {"what": "anion vacancy", "bonded_sites": ["Co", "Co", "Hf", "Hf"], "nearest_dopant_A": 2.2, "nearest_vacancy_A": 3.4}]}, "tetragonal (P4₂/nmc)": {"search": "PET-MAD relaxed 267 starts, of which 236 kept this phase, and r²SCAN+rVV10 refined 16.", "r²SCAN+rVV10": {"a_b_c_A": [5.091, 5.061, 5.073], "volume_per_cation_site_A3": 32.68, "by_element": {"Co": {"coordination": 4.5, "bond_A": 2.039, "bader_charge_e": 1.36}, "Hf": {"coordination": 6.7, "bond_A": 2.131, "bader_charge_e": 2.73}, "O": {"coordination": 3.5, "bond_A": 2.127, "bader_charge_e": -1.36}}, "moment_muB": 9.0, "rms_shift_from_the_pure_phase_A": 0.4, "share_of_Hf_and_Zr_with_eight_bonds_of_those_that_vacancies_allow": 0.39}, "r²SCAN": {"a_b_c_A": [5.108, 5.075, 5.085]}, "PBEsol": {"a_b_c_A": [5.091, 5.056, 5.072]}, "LDA": {"a_b_c_A": [5.044, 5.009, 5.029]}, "gap_eV": {"r²SCAN+rVV10": 1.61, "r²SCAN": 1.64, "PBEsol": 0.45, "LDA": 0.12, "HSE06": 4.3}, "last_filled_and_first_empty_levels'_shifts_from_the_polar_phase_eV": {"HSE06": [0.2, 0.74]}, "lowest_sites_found": [{"what": "anion vacancy", "bonded_sites": ["Co", "Hf", "Hf", "Hf"], "nearest_dopant_A": 2.1, "nearest_vacancy_A": 3.2}, {"what": "anion vacancy", "bonded_sites": ["Co", "Hf", "Hf", "Hf"], "nearest_dopant_A": 2.1, "nearest_vacancy_A": 3.2}, {"what": "anion vacancy", "bonded_sites": ["Co", "Hf", "Hf", "Hf"], "nearest_dopant_A": 2.1, "nearest_vacancy_A": 5.2}]}, "non-polar orthorhombic (Pbcn)": {"search": "PET-MAD relaxed 395 starts, of which 215 kept this phase, and r²SCAN+rVV10 refined 14.", "r²SCAN+rVV10": {"a_b_c_A": [5.674, 4.906, 5.201], "volume_per_cation_site_A3": 36.2, "by_element": {"Co": {"coordination": 4.9, "bond_A": 2.041, "bader_charge_e": 1.36}, "Hf": {"coordination": 5.6, "bond_A": 2.067, "bader_charge_e": 2.72}, "O": {"coordination": 2.9, "bond_A": 2.068, "bader_charge_e": -1.36}}, "moment_muB": 9.0}, "r²SCAN": {"a_b_c_A": [5.73, 4.896, 5.229]}, "PBEsol": {"a_b_c_A": [5.685, 4.906, 5.195]}, "gap_eV": {"r²SCAN+rVV10": 1.84, "r²SCAN": 1.87, "PBEsol": 0.49, "HSE06": 3.92}, "last_filled_and_first_empty_levels'_shifts_from_the_polar_phase_eV": {"HSE06": [-0.17, 0.0]}, "lowest_sites_found": [{"what": "anion vacancy", "bonded_sites": ["Co", "Hf", "Hf"], "nearest_dopant_A": 2.0, "nearest_vacancy_A": 5.3}, {"what": "anion vacancy", "bonded_sites": ["Co", "Hf", "Hf"], "nearest_dopant_A": 2.0, "nearest_vacancy_A": 5.3}, {"what": "anion vacancy", "bonded_sites": ["Co", "Hf", "Hf"], "nearest_dopant_A": 2.0, "nearest_vacancy_A": 7.0}]}}, "r²SCAN+rVV10_structure_of_the_polar_phase": {"cell_A": [[10.377, 0.0, 0.0], [0.0, 10.035, 0.0], [0.0, 0.0, 10.092]], "fractional_positions": {"Co": "0.0190 0.0004 0.0119; 0.2372 0.5071 0.2448; 0.5318 0.5109 0.5163", "Hf": "0.0151 0.0085 0.4937; 0.9873 0.2420 0.2388; 0.9827 0.2392 0.7478; 0.0205 0.5112 0.0028; 0.0034 0.5165 0.5052; 0.9864 0.7385 0.2500; 0.9811 0.7490 0.7590; 0.2331 0.0125 0.2469; 0.2260 0.0049 0.7542; 0.2521 0.2345 0.9853; 0.2697 0.2265 0.5020; 0.2354 0.5081 0.7420; 0.2633 0.7429 0.9999; 0.2549 0.7506 0.5137; 0.5125 0.0112 0.0010; 0.5185 0.9978 0.4991; 0.4953 0.2452 0.2620; 0.4846 0.2431 0.7504; 0.5129 0.5099 0.9964; 0.4911 0.7469 0.2434; 0.4847 0.7365 0.7462; 0.7415 0.0111 0.2419; 0.7336 0.0100 0.7513; 0.7681 0.2411 0.9974; 0.7684 0.2423 0.4956; 0.7253 0.5079 0.2486; 0.7330 0.5089 0.7527; 0.7697 0.7451 0.9993; 0.7617 0.7397 0.5005", "O": "0.1358 0.1452 0.1236; 0.1220 0.1562 0.3739; 0.1313 0.1395 0.6217; 0.1172 0.1456 0.8684; 0.0928 0.4001 0.1685; 0.0809 0.3988 0.6511; 0.1806 0.4060 0.9132; 0.1272 0.6558 0.1248; 0.1360 0.6186 0.3823; 0.1264 0.6449 0.6302; 0.1178 0.6400 0.8740; 0.0677 0.9131 0.2020; 0.1896 0.9197 0.4324; 0.0675 0.9060 0.6703; 0.1800 0.9030 0.9243; 0.3818 0.1406 0.1295; 0.3779 0.1001 0.3794; 0.3823 0.1033 0.6240; 0.3635 0.1018 0.8760; 0.3432 0.3594 0.3560; 0.3241 0.3426 0.6613; 0.4231 0.3425 0.9284; 0.3818 0.6032 0.1395; 0.3788 0.6057 0.6049; 0.3665 0.6051 0.8710; 0.3242 0.8531 0.1702; 0.4270 0.8203 0.4258; 0.3157 0.8380 0.6837; 0.4360 0.8388 0.9296; 0.6348 0.1469 0.1256; 0.6194 0.1368 0.3751; 0.6330 0.1441 0.6218; 0.6107 0.1455 0.8760; 0.5580 0.4074 0.1697; 0.6591 0.3888 0.4124; 0.5700 0.4081 0.6875; 0.6801 0.4109 0.9307; 0.6317 0.6453 0.1232; 0.6090 0.6391 0.3734; 0.6345 0.6476 0.6299; 0.6169 0.6472 0.8757; 0.5684 0.9150 0.1792; 0.6834 0.9059 0.4254; 0.5632 0.9085 0.6783; 0.6810 0.9156 0.9333; 0.8829 0.1059 0.1190; 0.8708 0.1059 0.3706; 0.8838 0.1051 0.6194; 0.8577 0.1191 0.8630; 0.8212 0.3437 0.1766; 0.9397 0.3460 0.4199; 0.8230 0.3486 0.6652; 0.9329 0.3469 0.9221; 0.8819 0.6014 0.1271; 0.8603 0.6024 0.3761; 0.8812 0.6086 0.6286; 0.8665 0.6063 0.8771; 0.8186 0.8358 0.1833; 0.9404 0.8294 0.4364; 0.8138 0.8421 0.6791; 0.9296 0.8430 0.9296"}}, "notes_on_the_results": {"doubts": ["The search for electronic states lowered the antipolar phase by 0.08 eV a cell in LDA. The lower energy is used, but the atoms weren't relaxed again in that state.", "The cell's net moment differs between the antipolar phase and the polar phase, at 7 against 9 μB in LDA, so the energy between them includes a change of spins.", "The cell that is listed as tetragonal is so only on average. It has distorted with the cell's own period, and only 39% of the Hf and Zr that could have eight bonds keep them. An undistorted tetragonal phase would lie higher.", "In LDA, the Pbcn phase relaxed to a structure nearer to the polar phase. It ended 0.14 Å rms from the pure polar phase, with 0 atoms over 0.7 Å from its sites, and 8% of the way to another variant of it."]}, "run_times": ["one phase's search with PET-MAD, and its r²SCAN+rVV10 relaxations in our DFT code, 20 runs (93 atoms): 1,957 to 24,054 s each on 8 vCPUs (AMD EPYC, Intel Xeon).", "tighter r²SCAN+rVV10 relaxations of the phases in our DFT code, 15 runs (93 atoms): 227 to 902 s each on 8 vCPUs (AMD EPYC, Intel Xeon).", "r²SCAN+rVV10 single points in our DFT code, with a search for lower electronic states and Bader charges (93 atoms): 3,998 s on 8 vCPUs (Intel Xeon).", "the phases, bands and saddle relaxed again in r²SCAN, in our DFT code, with steps from PET-MAD (93 atoms): 4,540 s on 8 vCPUs (Intel Xeon).", "tighter r²SCAN relaxations of the phases in our DFT code (93 atoms): 3,306 s on 8 vCPUs (Intel Xeon).", "r²SCAN single points in our DFT code, with a search for lower electronic states (93 atoms): 11,238 s on 8 vCPUs (Intel Xeon).", "the phases, bands and saddle relaxed again in PBEsol, in our DFT code, with steps from PET-MAD (93 atoms): 4,928 s on 8 vCPUs (Intel Xeon).", "tighter PBEsol relaxations of the phases in our DFT code (93 atoms): 762 s on 8 vCPUs (AMD EPYC).", "PBEsol single points in our DFT code, with a search for lower electronic states (93 atoms): 1,878 s on 8 vCPUs (Intel Xeon).", "the phases, bands and saddle relaxed again in LDA, in our DFT code, with steps from PET-MAD (93 atoms): 5,444 s on 8 vCPUs (Intel Xeon).", "tighter LDA relaxations of the phases in our DFT code (93 atoms): 678 s on 8 vCPUs (Intel Xeon).", "LDA single points in our DFT code, with a search for lower electronic states (93 atoms): 1,505 s on 8 vCPUs (Intel Xeon).", "HSE06 single points in our DFT code, with a search for lower electronic states (93 atoms): 11,804 s on 16 vCPUs (AMD EPYC).", "r²SCAN+rVV10 single points in our DFT code, with a search for lower electronic states, 2 runs (93 atoms): 2,619 to 2,978 s each on 8 vCPUs (Intel Xeon)."]}